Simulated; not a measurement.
{"formula": "RbOs2O6", "space_group": "Fd-3m", "property": "relaxed structure and ground state", "method": {"name": "PBE0", "program": "dft", "in_general": "The crystal is relaxed with density functional theory in a plane-wave PAW code, using PBE0, a hybrid functional with a quarter of exact exchange, with spin. DFT starts from a learned potential's guess (PET-MAD or PET-OMat) where that lies near the starting structure, and from the starting structure too where the guess goes far. A few collinear magnetic orders are tried wherever a moment survives, and the relaxation keeps the starting symmetry unless such an order lowers it. All this is at 0 K, for perfectly ordered crystals, without zero-point energy, spin–orbit coupling, a Hubbard U or long-range dispersion forces. Here r²SCAN relaxes each crystal first and searches its magnetic orders. PBE0 then relaxes it again on a coarser k-mesh, and its energy is corrected to the usual mesh by the change that r²SCAN shows between the two. In HSE06, where we tested it, that leaves an error of about 2 meV per atom in an insulator, and up to 20 in a metal. Where both functionals give a crystal no moments and a gap of over 0.15 eV, and r²SCAN shows that the coarser mesh displaces its structure, that is corrected in the same way."}, "notes": ["PBE0 began from r²SCAN's result, and ran on a coarser k-mesh. Its energy is corrected to the usual mesh by the change that r²SCAN shows between the two, which in a metal leaves it uncertain by 5 to 20 meV per atom."], "values": {"volume_Å3_per_atom": 14.3, "density_g_per_cm3": 7.25, "formation_energy_eV_per_atom": -1.104, "band_gap_eV": 0.0, "magnetic_order": "ferrimagnetic", "net_spin_moment_μB_per_formula_unit": 0.13, "largest_atomic_spin_moment_μB": 1.0}, "structure": {"origin_choice": 2, "cell": {"a": 10.098}, "sites": [["Rb", "8a", 0.125, 0.125, 0.125], ["Os", "16d", 0.5, 0.5, 0.5], ["O", "48f", 0.4344, 0.125, 0.125]], "relaxed_in": "PBE0", "starting_structure": "a measured one from the Crystallography Open Database", "before_relaxation": {"space_group": "Fd-3m", "origin_choice": 2, "cell": {"a": 10.114}, "sites": [["Rb", "8a", 0.125, 0.125, 0.125], ["Os", "16d", 0.5, 0.5, 0.5], ["O", "48f", 0.4332, 0.125, 0.125]]}}, "measured": ["Measured at 300 K: a = 10.114 Å (Galati et al., Journal of Materials Chemistry, 2006; COD 7202515). The relaxed volume is 0.5% smaller. In the measured cell, the relaxed fractional coordinates put every atom within 0.02 Å of its measured place."], "notes_on_the_results": {"notes": ["Relaxed RbOs₂O₆: space group Fd-3m, 18 atoms in the primitive cell, 14.30 Å³ per atom, 7.25 g/cm³", "Neighbours: Rb has 18 O (6 at 3.12 and 12 at 3.62 Å). Os has 6 O at 1.90 Å [OsO₆ octahedron]. O has 2 Os at 1.90 Å (139° apart) and 3 Rb (1 at 3.12 and 2 at 3.62 Å). The shortest Os–Os distance is 3.57 Å.", "Formation energy: −1.104 eV per atom, from bcc Rb (space group Im-3m), hcp Os (space group P6_3/mmc) and O₂ molecules.", "Magnetism: undecided, since PBE0 can't rank its best parallel and opposed orders. The results here are for the one that is ferrimagnetic, with a net moment of 0.13 μB per formula unit (μ₀M = 0.011 T). Spins are opposed in 2/3 of the Os–Os pairs at 3.57 Å. The moments within atomic spheres, whose radii are about 0.4 of each atom's shortest bond and so grow with it, are Os 1.00 and −0.94; O 0.10 and −0.02 μB. r²SCAN searched the magnetic orders from six collinear starts, and its best with opposed spins was then relaxed in PBE0, as were parallel spins. In PBE0 it lies 42 meV per Os below them, give or take 90 on these k-meshes, which is too little to rank them. The order that can't be ranked against this one has a net moment. In r²SCAN itself, the best order with opposed spins lies 63 meV per Os below parallel spins.", "This order shifts atoms by up to 0.07 Å, which is averaged out in the structure above. Before that averaging, Os has 6 O (2 at 1.89, 2 at 1.90 and 2 at 1.92 Å).", "r²SCAN had relaxed the crystal to 14.36 Å³ per atom.", "Band gap (PBE0): none, so it is a metal. The run keeps the crystal's symmetry, so it would miss a gap that needs orbitals or charges to order."], "on_the_method": {"caveats": ["Its ground state is ferrimagnetic by opposed spins, unequal in size or number, on sites that are all alike in the starting structure."]}}, "run_times": {"this_calculation": ["r²SCAN single point, 11 runs: from 17 s (18 atoms, 4×4×4 k-mesh, spin-polarised, light settings) to 85 s (36 atoms, 16 k-points, spin-polarised) on 4 vCPUs (Intel Xeon), summing to 9.1 min.", "r²SCAN single point, 7 runs (36 atoms, spin-polarised): from 21 s (32 k-points, light settings) to 2.8 min (245 k-points) on 16 vCPUs, summing to 8.2 min.", "r²SCAN relaxation, 4 runs (spin-polarised): from 12 s (18 atoms, 6×6×6 k-mesh, 4 steps) to 76 s (36 atoms, 72 k-points, 7 steps) on 16 vCPUs, summing to 2.5 min.", "r²SCAN+U single point, 16 runs (18 atoms): from 7 s (3×3×3 k-mesh, spin-polarised, light settings) to 88 s (4×4×4 k-mesh, spin-polarised) on 4 vCPUs, summing to 12 min.", "r²SCAN+U single point, 4 runs (spin-polarised): from 9 s (36 atoms, 32 k-points, light settings) to 81 s (18 atoms, 7×7×7 k-mesh) on 16 vCPUs, summing to 1.9 min.", "r²SCAN+U search for the lowest filling of the orbitals, 2 runs (18 atoms, 2×2×2 k-mesh, spin-polarised, light settings): 39 s to 4.9 min each on 4 vCPUs (Intel Xeon).", "PBE0 single point, 5 runs (36 atoms, 16 k-points, spin-polarised): 4.0 to 43 min each on 32 vCPUs (AMD EPYC), summing to 91 min.", "PBE0 single point, 2 runs (18 atoms, 32 k-points): 23 to 28 s each on 16 vCPUs (AMD EPYC).", "PBEsol+U single point, 10 runs (36 atoms, 4 k-points, spin-polarised): 10 to 51 s each on 4 vCPUs, summing to 4.6 min.", "PBEsol+U search for the lowest filling of the orbitals, 2 runs (36 atoms, 4 k-points, spin-polarised, light settings): 3.5 to 14 min each on 4 vCPUs (Intel Xeon).", "PBE0 relaxation, 2 runs (36 atoms, 16 k-points, spin-polarised, 5 steps): 14 to 25 min each on 32 vCPUs (AMD EPYC).", "Together these used 76 vCPU-hours."]}}